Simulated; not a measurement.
{"formula": "TaV2Pt", "space_group": "P4_2/mmc", "property": "relaxed structure and formation energy", "method": {"name": "r²SCAN", "program": "our DFT code", "known_error": "On magnetic metals in our tests, it missed measured formation enthalpies by 0.08 eV per atom and volumes by 2% on average. Its competing phases and elements may have used any of our builds. Put on one zero, their energies agreed within 0.13 meV per atom in nine of ten, but about one magnetic run in fifty ended in another state."}, "notes": ["A learned potential took the relaxation's first steps, and DFT finished it. No distortion of lower symmetry was looked for, except any that an order of spins or orbitals brings, so the crystal may be unstable against one.", "The values with spin–orbit coupling rest on a further run, with no atom moved and the spins started along c. All the others leave it out. In our tests on six compounds, our DFT code and VASP differed by 0.01 eV per atom on average in the coupling's effect on the formation energy.", "The hull is built from a list of measured and predicted phases of these elements, in the same method. Most of those were relaxed by a learned potential and then loosely by DFT, which in a few left the potential's cell as it was.", "In our tests the cohesive energies of 22 transition metals missed by 0.4 eV per atom on average, and a compound carries its elements' errors in proportion.", "The states at the Fermi level are averaged over about 0.1 eV.", "The formation energy is relative to bcc Ta, bcc V and fcc Pt.", "Our list of phases has no other structure of this formula, so none was compared.", "r²SCAN can give a metal moments that are too large, or that the real one lacks, and can choose the wrong order."], "values": {"formation_energy_eV_per_atom": -0.443, "energy_above_hull_meV_per_atom": 38, "cohesive_energy_eV_per_atom": 6.19, "band_gap_eV": 0.0, "states_at_fermi_level_per_eV_per_atom": 0.84, "unenhanced_sommerfeld_coefficient_mJ_per_K2_per_mol_of_atoms": 1.97, "density_g_per_cm3": 13.04, "volume_Å3_per_atom": 15.22, "magnetic_order": "antiferromagnetic", "kind_of_order_is_decided_in_this_method": true, "net_moment_μB_per_formula_unit": 0.0, "formation_energy_with_spin_orbit_eV_per_atom": -0.454, "band_gap_with_spin_orbit_eV": 0.0, "states_at_fermi_level_with_spin_orbit_per_eV_per_atom": 0.87, "dimensions_of_bonding": 3, "is_polar": false, "nearest_neighbours_Å": {"V–V": 2.43, "Ta–Ta": 2.53, "V–Pt": 2.74}, "neighbours": {"Ta": "2 Ta at 2.53 Å, 4 Pt at 2.76 Å and 8 V at 3.01 Å", "V": "6 V (1 at 2.43, 1 at 2.47 and 4 at 3.08 Å), 4 Pt (2 at 2.74 and 2 at 2.81 Å) and 4 Ta at 3.01 Å", "Pt": "8 V (4 at 2.74 and 4 at 2.81 Å) and 4 Ta at 2.76 Å [icosahedron]"}, "lowest_mixture_of_other_formulas": [{"formula": "V3Pt", "space_group": "Pm-3n", "share_of_atoms": 0.667, "formation_energy_eV_per_atom": -0.492, "structure_is_from": "the Materials Project"}, {"formula": "Ta3Pt", "space_group": "Pm-3n", "share_of_atoms": 0.333, "formation_energy_eV_per_atom": -0.46, "structure_is_by_analogy": true}], "energy_above_that_mixture_meV_per_atom": 38}, "structure": {"cell": {"a": 4.901, "c": 5.068}, "sites": [["Ta", "2e", 0, 0, 0.25], ["V", "4k", 0.248, 0.5, 0.5], ["Pt", "2c", 0, 0.5, 0]], "relaxed_in": "r²SCAN", "before_relaxation": {"source": "a calculated one from the Open Quantum Materials Database", "space_group": "P4_2/mmc", "cell": {"a": 4.877, "c": 5.088}, "sites": [["Ta", "2e", 0, 0, 0.25], ["V", "4k", 0.2485, 0.5, 0.5], ["Pt", "2c", 0, 0.5, 0]]}}, "run_times": {"relaxation_and_ground_state": ["The learned potential PET-OMat, first guess at the structure, which DFT may not use (8 atoms): 9 s on 4 vCPUs (AMD EPYC).", "Our DFT code, r²SCAN single point, 16 runs: from 4 s (8 atoms, 250 k-points, light settings) to 21 s (16 atoms, 5×5×5 k-mesh, spin-polarised, light settings) on 4 vCPUs (AMD EPYC), summing to 3.1 min.", "Our DFT code, r²SCAN single point, 2 runs (spin-polarised): 14 s (8 atoms, 700 k-points) and 31 s (16 atoms, 128 k-points, light settings) on 16 vCPUs.", "Our DFT code, r²SCAN relaxation, 3 runs (8 atoms, 320 k-points, spin-polarised): from 13 s to 15 s (both of those: 5 steps) on 16 vCPUs, summing to 42 s.", "Our DFT code, r²SCAN single point (16 atoms, 128 k-points, spin-polarised, light settings): 3.9 min on 4 vCPUs (AMD EPYC).", "Our DFT code, r²SCAN single point with band energies (8 atoms, 700 k-points, bands at 301 k-points, spin-polarised): 63 s on 16 vCPUs (Intel Xeon).", "Our DFT code, r²SCAN single point with density of states (8 atoms, 6×6×6 k-mesh, 12×12×12 k-mesh for the density of states, spin-polarised): 26 s on 16 vCPUs (Intel Xeon).", "Our DFT code, r²SCAN+SOC single point with density of states (8 atoms, 6×6×6 k-mesh, 12×12×12 k-mesh for the density of states): 1.8 min on 16 vCPUs (Intel Xeon).", "Together these used 1.7 vCPU-hours."]}}